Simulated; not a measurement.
{"formula": "Pd3AgGa2", "space_group": "P4/mmm", "property": "optical response and colour of a metal", "method": {"name": "r²SCAN", "program": "dft", "known_error": "In our tests on 21 metals, its reflectance near 633 nm missed the measured one by 4 percentage points in the median, but by 19 to 28 in copper, TiN and AuAl₂, and in an earlier test by 38 in VN."}, "notes": ["The spectrum is that of independent particles, without local fields or spin–orbit coupling. The free electrons' damping isn't calculated, but taken as 0.1 eV. The transitions between bands are smeared by 0.1 eV, and their lifetimes, which would smooth peaks and dips, are left out.", "A reflectance is a flat surface's at normal incidence, and the colour is that of its mirror reflection in daylight. They and ε are means over polarisations. The film is free-standing and has that mean ε, and the sunlight is AM1.5G. The sphere is far smaller than the wavelength, and a value for a range is a mean over photon energy.", "The lowest plasmon is taken as the first energy at which ε₁ rises through zero with an ε₂ under 2, or under 5 if that zero is sharp. The strongest peak of energy loss can lie far higher. Over 8 eV ε₁ often grazes zero, so the plasmon can be many eV wide, and another zero could have counted. Its energy hasn't been tested against measurement."], "values": {"unscreened_plasma_energy_of_free_electrons_eV": 6.73, "least_unscreened_plasma_energy_over_polarisations_eV": 6.49, "polarisation_of_plasmon_and_onset": "none, as they are those of the mean ε", "lowest_plasmon_eV": 11.73, "interband_onset_eV": null, "reflectance_percent": {"450 nm": 47, "550 nm": 56, "633 nm": 63, "650 nm": 64}, "permittivity_at_633_nm": {"ε1": -7.6, "ε2": 11}, "interband_ε2": {"0.5 eV": 46, "0.75 eV": 31, "1 eV": 13, "1.25 eV": 13, "1.5 eV": 13, "2 eV": 9.6, "3 eV": 7.5, "5 eV": 6.3}, "plasmonic_quality_−ε1/ε2_at_633_nm": 0.72, "colour_CIELAB": {"L*": 80, "a*": 1, "b*": 9, "C*": 9}, "sunlight_absorbed_by_an_opaque_piece_percent": 32, "daylight_through_a_10_nm_film_percent": 37, "width_of_hyperbolic_range_eV": 0.0, "absorption_of_a_small_sphere_in_water_um2_per_um3": {"400 to 700 nm": 27, "700 to 1350 nm": 5.5}, "mean_interband_ε2_from_800_to_2500_nm": 21}, "structure": {"cell": {"a": 3.013, "c": 9.909}, "sites": [["Pd", "1a", 0, 0, 0], ["Pd", "2g", 0, 0, 0.3057], ["Ag", "1d", 0.5, 0.5, 0.5], ["Ga", "2h", 0.5, 0.5, 0.1623]], "relaxed_in": "r²SCAN", "starting_structure": "a calculated one from the Alexandria database"}, "ground_state": {"method": "r²SCAN", "program": "dft", "energy_above_hull_meV_per_atom": 49, "magnetic_order": "none"}, "notes_on_the_results": {"notes": ["The free electrons' plasma energy is 6.73 eV (6.8 across c and 6.5 along c). The mean ε₁ first rises through zero at 3.80 eV, but with an ε₂ of 6.2 that is too damped to count as a plasmon. The lowest zero that is sharp, or has little loss, is the plasmon at 11.73 eV.", "The mean ε₂ of the transitions between bands is already over 1 at 0.3 eV, the lowest energy that is looked at, so no onset is given. A clear window, in which it stays under 1 just above the plasmon, is looked for only where the plasmon lies under 5 eV.", "At 633 nm, by axis, ε is −5.0 + 12i across c and −13 + 7.1i along c. Depending on the polarisation, it reflects 56% across c and 78% along c, a contrast of 22 points.", "The absorption of a small sphere of it in water has no strong, clear peak between 0.5 and 5 eV. The sphere's plasmon needs ε₁ near −3.5 and a small ε₂.", "From 3.33 eV to 3.83 eV, ε₁ is negative for one polarisation and positive for another, and that is the widest of several such stretches. But to count as hyperbolic it has to be larger in size than ε₂ in both, and no such range is 0.05 eV wide. Within that stretch it comes nearest at 3.62 eV, where ε is −0.58 + 6.0i across c and 0.67 + 7.0i along c."]}, "run_times": {"this_property": ["r²SCAN single point with independent-particle optics (6 atoms, 588 k-points, 147-point k-mesh for the optics, 94 bands, k·p interpolation between the k-points): 37 s on 4 vCPUs (AMD EPYC)."]}}